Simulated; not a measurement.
{"formula": "Y5Ni2", "space_group": "C2/c", "property": "plasma frequency and Fermi velocity", "method": {"name": "r²SCAN", "program": "The DFT code and BoltzTraP2 26.3.1", "known_error": "In our tests on 28 metals, its plasma frequencies missed the measured ones by 13% in the median and were mostly too high, most of all in the magnets Fe and FeSn, at 1.7 and 2.6 times the measured."}, "notes": ["BoltzTraP2 interpolated the bands from 3364 irreducible k-points. The sums over the Fermi surface are at 300 K, without spin–orbit coupling. The plasma frequency is Drude's, unscreened. All electrons are taken to have one mean free path λ, which isn't calculated. Correlations that make electrons heavier are left out."], "values": {"plasma_frequency_eV": 1.79, "rms_fermi_velocity_1e5_m_per_s": 1.7, "resistivity_times_mean_free_path_1e-16_ohm_m2": 27.5, "lowest_plasma_frequency_eV": 1.72, "highest_plasma_frequency_eV": 1.9, "resistivity_times_mean_free_path_along_best_axis_1e-16_ohm_m2": 24.8, "resistivity_times_mean_free_path_along_worst_axis_1e-16_ohm_m2": 29.6}, "structure": {"cell": {"a": 16.503, "b": 6.406, "c": 6.834, "beta": 96.03}, "sites": [["Y", "4e", 0, 0.0641, 0.25], ["Y", "8f", 0.096, 0.3938, 0.9186], ["Y", "8f", 0.2148, 0.0641, 0.3147], ["Ni", "8f", 0.1102, 0.2062, 0.5683]], "relaxed_in": "r²SCAN", "starting_structure": "a calculated one from the Alexandria database"}, "ground_state": {"method": "r²SCAN", "program": "dft", "energy_above_hull_meV_per_atom": 6, "magnetic_order": "none"}, "notes_on_the_results": {"notes": ["The plasma frequency is 1.90 eV at 26° from the normal to the ab plane, 1.75 at 5° from [10−1] and 1.72 along b, with a root mean square of 1.79. On their own k-mesh, these sums have 1.10 states per eV and atom at the Fermi level.", "The resistivity times λ is 24.8 × 10⁻¹⁶ Ω m² at 32° from the normal to the ab plane, 28.6 along b and 29.6 at 11° from [10−1], with a harmonic mean of 27.5."]}, "run_times": {"this_property": ["r²SCAN single point with band energies, 13 runs (14 atoms, 120 k-points): from 17 s (bands at 163 k-points) to 58 s (bands at 841 k-points) on 16 vCPUs (AMD EPYC), summing to 7.9 min.", "BoltzTraP2, band interpolation and Boltzmann transport, 4 runs (14 atoms, 10 bands): from 4 s (65 irreducible k-points) to 9 s (1,214 irreducible k-points) on 4 vCPUs (AMD EPYC), summing to 21 s.", "BoltzTraP2, band interpolation and Boltzmann transport (14 atoms, 10 bands, 3,364 irreducible k-points): 36 s on 32 vCPUs (Intel Xeon).", "Together these used 2.5 vCPU-hours."]}}